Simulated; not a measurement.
{"formula": "BiCu3S3", "space_group": "P2_12_12_1", "property": "a calculation that gave no result", "of": "the paramagnet's gap, local moments and mass enhancement, from its d electrons' repulsion", "method": {"name": "DFT+DMFT, starting from the crystal as relaxed in r²SCAN", "program": "Quantum ESPRESSO 7.5", "settings": {"double_counting": "fixed", "bands": "pbesol", "kelvin": 600, "anion_u": true}, "in_general": "Dynamical mean-field theory solves open d shells' density–density repulsion by quantum Monte Carlo, without magnetic order, spin–orbit coupling or correlations between atoms. It starts from DFT, with a fixed U lowering anions' p levels. U is from linear response (±0.5 eV), and J 70% of the atom's. Gaps are mostly within 1 eV of measurement (Fe₂O₃'s is nearly doubled), γ within about threefold. Some Mott insulators stay metallic. This calculation starts from PBEsol's bands. In our tests its gaps on r²SCAN's and PBEsol's bands differed by up to about 0.8 eV, either way. On r²SCAN's its γ was lower in 9 of 10 metals, typically by 15%, and so further below measurement in 8. On r²SCAN's bands over a third of the high-spin oxides of Mn, Fe and Co didn't settle, and so got no values. On PBEsol's, the fluoride MnF₂'s gap is 2 to 4 eV too narrow. Quantum ESPRESSO gives the bands and U. TRIQS gives the orbitals and lattice sums, and w2dynamics the Monte Carlo, which TRIQS repeats. Our own scripts run the loop, fit the self-energy, and derive gaps, masses and γ."}, "notes": ["Its times may leave out other runs that it had begun."], "structure": {"cell": {"a": 6.659, "b": 7.73, "c": 10.46}, "sites": [["Bi", "4a", 0.1232, 0.1961, 0.263], ["Cu", "4a", 0.0256, 0.5599, 0.5417], ["Cu", "4a", 0.0645, 0.1734, 0.5962], ["Cu", "4a", 0.1282, 0.3637, 0.9145], ["S", "4a", 0.0932, 0.8088, 0.4271], ["S", "4a", 0.1019, 0.8271, 0.0585], ["S", "4a", 0.118, 0.5514, 0.7491]], "relaxed_in": "r²SCAN", "starting_structure": "a measured one from the Crystallography Open Database"}, "notes_on_the_results": {"notes": ["In PBEsol without spin, the d shells of Cu1, Cu2 and Cu3 have under 0.25 states in the nearest 1.5 eV of the filled bands or of the empty ones. That is this method's cut-off, so it finds no open shell to correlate."]}, "run_times": {"this_calculation": ["Quantum ESPRESSO, PBEsol ground state with its orbital projections (28 atoms): 2.3 min on 16 vCPUs (Intel Xeon)."]}}